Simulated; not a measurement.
{"formula": "Y3Ru4Ge13", "space_group": "Pm-3n", "property": "orbital make-up of the electronic states", "method": {"name": "r²SCAN, with Löwdin's projections of the states", "program": "our DFT code", "known_error": "In our tests on 61 crystals, our DFT code and VASP agreed within 0.05 eV on a centre and 1 point on a share nine times in ten, but another choice of orbitals often changes a share by 10 to 60% of itself, and typically moves a centre by 0.1 eV, or by 0.3 for an early metal's d and 0.7 for a metal's p."}, "notes": ["Our DFT code projects the states on free atoms' orbitals, made orthogonal by Löwdin's method, and our own script averages over energy, so counts and shares are approximate.", "A shell's centre is the mean energy of the middle 80% of its filled states, over all its element's atoms, and its marks are the means around their 10% and 90% points. Its count includes its share of the bonds, so a formally empty shell has one too.", "Energies are from the Fermi level, and states are counted down to −12 eV, or −17 for Y 4d, Ge 4s and Ge 4p. A shell may have gaps between its marks, so its centre is a mean and needn't be a level. Weight in a distant band can pull a mark far out, and the centre too.", "Densities of states are of both spins, and are converged to about 5%, except beside narrow peaks and in dips. Those at the Fermi level are averaged over about 0.1 eV, so beside a steep edge they take in its tail.", "The rest of the states lies in shells that aren't named, such as most elements' outer s, or in no orbital, as between the atoms. Most metals' empty p shells aren't projected on, so their neighbours' counts and shares take in part of that weight.", "The d shell of Y is wide enough to take in part of the neighbours' states, so its weight in the filled states and at the Fermi level can be too high."], "values": {"filled_shells": {"Y 4d": {"electrons_per_atom": 2.1, "centre_eV": -3.01, "lower_mark_eV": -8.7, "upper_mark_eV": -0.7}, "Ru 4d": {"electrons_per_atom": 7.5, "centre_eV": -2.62, "lower_mark_eV": -5.3, "upper_mark_eV": -0.9}, "Ge 4s": {"electrons_per_atom": 1.4, "centre_eV": -8.39, "lower_mark_eV": -11.1, "upper_mark_eV": -3.5}, "Ge 4p": {"electrons_per_atom": 2.6, "centre_eV": -3.31, "lower_mark_eV": -8.1, "upper_mark_eV": -0.7}}, "states_at_the_fermi_level_per_eV_per_atom": 0.31, "mean_states_per_eV_per_atom_in_ranges_from_the_fermi_level": {"−1.5 to 0 eV": 0.62, "−0.3 to 0 eV": 0.32, "0 to 0.3 eV": 0.35, "0 to 1.5 eV": 0.3}, "shares_at_the_fermi_level_percent": {"Ge 4p": 51, "Ru 4d": 25, "Y 4d": 14, "Ge 4s": 6, "the rest": 4}, "states_at_the_fermi_level_per_eV_per_atom_of_its_element": {"Y 4d": 0.29, "Ru 4d": 0.38, "Ge 4s": 0.029, "Ge 4p": 0.24}}, "structure": {"cell": {"a": 8.995}, "sites": [["Y", "6c", 0.25, 0, 0.5], ["Ru", "8e", 0.25, 0.25, 0.25], ["Ge", "2a", 0, 0, 0], ["Ge", "24k", 0, 0.1462, 0.297]], "relaxed_in": "r²SCAN", "starting_structure": "a calculated one from the Materials Project"}, "ground_state": {"method": "r²SCAN", "program": "our DFT code", "energy_above_hull_meV_per_atom": 62, "magnetic_order": "none"}, "notes_on_the_results": {"notes": ["Within 1.5 eV of the Fermi level the density of states, per eV and atom and averaged over about 0.1 eV, is highest (0.84) at −0.75 eV. Within 1.5 eV of the Fermi level it is lowest (0.22) at +0.85 eV."]}, "run_times": {"this_property": ["Our DFT code, r²SCAN single point with density of states (40 atoms, 4×4×4 k-mesh, 8×8×8 k-mesh for the density of states): 3.8 min on 16 vCPUs (Intel Xeon)."]}}